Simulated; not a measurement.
{"formula": "LiCdMnCl6", "space_group": "P4_2nm", "property": "electric field gradients and quadrupole couplings", "method": {"name": "r²SCAN+U (U = 1.7 eV on Mn)", "program": "dft", "known_error": "In our tests on 74 crystals, none a known magnet or with a U, 83 quadrupole couplings lay typically 10% from the measured ones, but small ones can be far off, and in four salts with nearly degenerate d orbitals Fe's Mössbauer splittings were mostly 1.6 to 3 times too large."}, "notes": ["The gradients are for atoms at rest. Vzz is the tensor's principal value of largest size. A coupling is the size of eQVzz/h, for the isotope's tabulated quadrupole moment Q (Stone, IAEA, INDC(NDS)-0833, 2021). A site's number counts its element's sites in the structure's order.", "The gradients are those of the magnetic state, whose order, uneven filling of the orbitals or slight distortion can give a site a gradient or an asymmetry that the structure's symmetry forbids. Where it makes a site's atoms differ, the largest is given. An NQR line leaves out the hyperfine field of that order, which would split it.", "The remaining notes are on the crystal's structure and ground state.", "In our tests on five chlorides and bromides, the gap in r²SCAN with a U was up to 1.5 eV too narrow.", "r²SCAN+U can choose the wrong magnetic order, or give one to a crystal that really has none."], "caution": "Some of these results are doubtful; see the notes after them.", "values": {"sites": {"Li": {"Vzz_1e21_V_per_m2": 0.112, "asymmetry": 0.39, "isotope": "7Li", "quadrupole_coupling_size_MHz": 0.109, "highest_NQR_line_MHz": 0.056}, "Cd": {"Vzz_1e21_V_per_m2": 11.1, "asymmetry": 0.11}, "Mn": {"Vzz_1e21_V_per_m2": -2.74, "asymmetry": 0.21, "isotope": "55Mn", "quadrupole_coupling_size_MHz": 21.9, "highest_NQR_line_MHz": 6.5}, "Cl1": {"Vzz_1e21_V_per_m2": 16.3, "asymmetry": 0.41, "Vzz_axis": "towards a neighbouring Mn", "isotope": "35Cl", "quadrupole_coupling_size_MHz": 32.3, "highest_NQR_line_MHz": 16.6}, "Cl2": {"Vzz_1e21_V_per_m2": 14.0, "asymmetry": 0.85, "Vzz_axis": "towards a neighbouring Mn", "isotope": "35Cl", "quadrupole_coupling_size_MHz": 27.7, "highest_NQR_line_MHz": 15.4}, "Cl3": {"Vzz_1e21_V_per_m2": 10.6, "asymmetry": 0.91, "Vzz_axis": "at 72° to its shortest bond (to Li)", "isotope": "35Cl", "quadrupole_coupling_size_MHz": 21.0, "highest_NQR_line_MHz": 11.8}}}, "structure": {"cell": {"a": 6.218, "c": 10.839}, "sites": [["Li", "2a", 0, 0, 0], ["Cd", "2a", 0, 0, 0.3191], ["Mn", "2a", 0, 0, 0.6646], ["Cl", "4c", 0.1805, 0.1805, 0.8203], ["Cl", "4c", 0.1838, 0.1838, 0.5093], ["Cl", "4c", 0.202, 0.202, 0.1548]], "relaxed_in": "r²SCAN+U (U = 1.7 eV on Mn)", "starting_structure": "a calculated one from the Alexandria database"}, "ground_state": {"method": "r²SCAN+U", "program": "dft", "energy_above_hull_meV_per_atom": 42, "magnetic_order": "antiferromagnetic", "kind_of_order_is_decided_in_this_method": false}, "notes_on_the_results": {"notes": ["By Löwdin's projections, Cl1's p orbital along the axis of Vzz holds 1.68 electrons, and the two across it 1.94 each on average; Cl2's p orbital along the axis of Vzz holds 1.69 electrons, and the two across it 1.92 each on average; Cl3's p orbital along the axis of Vzz holds 1.81 electrons, and the two across it 1.94 each on average. These counts move charge from anions to cations, so they compare only between sites with like neighbours, and to about 0.03 electron. In our tests such counts followed large changes of a gradient, but not always those of about 10%.", "Where the asymmetry is near 1, Vzz's sign and axis say little.", "The remaining notes are on the crystal's structure and ground state.", "The magnetic order is undecided, since the lowest states are too close to rank with confidence.", "The gap depends on the order: in r²SCAN+U and on the same k-points, another state, with a net moment of 4.0 μB per formula unit, has a gap that is 0.17 eV narrower.", "The electrons with a U may settle in several states, and this is the lowest that a search found in this cell."]}, "run_times": {"this_property": ["r²SCAN+U single point with electric field gradients (36 atoms, 64 k-points, spin-polarised): 78 s on 16 vCPUs (Intel Xeon).", "r²SCAN+U single point (36 atoms, 64 k-points, spin-polarised): 2.3 min on 16 vCPUs (Intel Xeon).", "Together these used 58 vCPU-minutes."]}}